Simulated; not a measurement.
{"formula": "FeMoO4", "space_group": "P2/c", "property": "surface energy and band edges", "of": {"face": "(0 1 0)", "termination": "2 O, with Fe at 0.30 Å beneath it as cut"}, "method": {"name": "r²SCAN+U (U = 2.5 eV on Fe and 2.7 eV on Mo) on a slab", "program": "dft"}, "notes": ["Those differ slightly, which adds to the error of any difference between the runs, and can by itself fail a check.", "The cut breaks 17.0 Fe–O (2.19 Å) bonds per nm², for the two new faces together.", "In the slab, the orbitals that have a U started from the crystal's own filling. The free atoms were slightly shaken. The outer ions' other fillings weren't searched, and one may lie lower.", "The slab is bare and stoichiometric. A learned potential (PET-OMat) chose its cut and starting positions, from which r²SCAN+U relaxed it.", "The remaining notes are on the crystal's structure and ground state.", "In our tests on oxides, the gap in r²SCAN with a U missed measured ones by 0.5 eV on average, and was about as often too wide as too narrow.", "r²SCAN+U can choose the wrong magnetic order, or give one to a crystal that really has none."], "caution": "Some of these results are doubtful; see the notes after them.", "values": {"surface_energy_J_per_m2": null, "ionisation_energy_eV": null, "electron_affinity_eV": null}, "structure": {"cell": {"a": 4.75, "b": 5.691, "c": 4.95, "beta": 90.4}, "sites": [["Fe", "2e", 0, 0.177, 0.25], ["Mo", "2f", 0.5, 0.6863, 0.25], ["O", "4g", 0.2452, 0.1237, 0.8952], ["O", "4g", 0.2871, 0.3909, 0.437]], "relaxed_in": "r²SCAN+U (U = 2.5 eV on Fe and 2.7 eV on Mo)", "starting_structure": "a calculated one from the Materials Cloud three-dimensional crystals database, as copied in the data set Massive Atomic Diversity", "slab": {"atoms": 48, "thickness_A": 11.4, "surface_cell": {"a": 4.95, "b": 9.5, "gamma": 89.6}}}, "ground_state": {"method": "r²SCAN+U", "program": "dft", "energy_above_hull_meV_per_atom": 10, "magnetic_order": "antiferromagnetic"}, "notes_on_the_results": {"notes": ["The slab, or the cell that it's set against, may not have kept the crystal's state of spins and orbitals. So its figures are unreliable, and none is given as a value."], "on_the_method": {"known_error": "None applies, since it gives no value."}}, "run_times": {"this_property": ["The learned potential PET-OMat, first guess at the structure, which DFT may not use (24 atoms): 11 s on 4 vCPUs (AMD EPYC).", "The learned potential PET-OMat, screening and relaxations of candidate slabs, 4 runs: from 90 s (at most 96 atoms, 1 face) to 9.6 min (at most 200 atoms, 4 faces) on 16 vCPUs, summing to 20 min.", "r²SCAN+U relaxation in a fixed cell, 7 runs (spin-polarised): from 2.5 min (24 atoms, 60 k-points, 7 steps) to 13 min (48 atoms, 8 k-points, cell with vacuum, 22 steps) on 16 vCPUs (AMD EPYC), summing to 50 min.", "r²SCAN+U single point, 9 runs (spin-polarised): from 19 s (24 atoms, 75 k-points) to 4.9 min (72 atoms, 15 k-points, cell with vacuum) on 16 vCPUs (AMD EPYC), summing to 13 min.", "r²SCAN+U single point with band energies (72 atoms, 15 k-points, bands at 22 k-points, spin-polarised, cell with vacuum): 6.9 min on 16 vCPUs (AMD EPYC).", "r²SCAN+U single point with band energies (24 atoms, 30 k-points, bands at 1 k-point, spin-polarised): 24 s on 4 vCPUs (AMD EPYC).", "HSE06 single point with band energies (24 atoms, 30 k-points, bands at 2 k-points, spin-polarised): 1.7 min on 16 vCPUs (AMD EPYC).", "PBEsol+U single point, 2 runs (24 atoms, 12 k-points, spin-polarised): 13 s each on 4 vCPUs (AMD EPYC).", "PBEsol+U search for the lowest filling of the orbitals (24 atoms, 12 k-points, spin-polarised, light settings): 50 s on 4 vCPUs (AMD EPYC).", "HSE06 single point with band energies (24 atoms, 30 k-points, bands at 2 k-points, spin-polarised): 4.5 min on 16 vCPUs (AMD EPYC).", "HSE06 single point (48 atoms, 6 k-points, spin-polarised, cell with vacuum): 88 min on 16 vCPUs (AMD EPYC).", "r²SCAN+U relaxation in a fixed cell, with its SCF unconverged (72 atoms, 8 k-points, spin-polarised, cell with vacuum): 36 min on 16 vCPUs (AMD EPYC).", "r²SCAN+U relaxation in a fixed cell (72 atoms, 8 k-points, spin-polarised, cell with vacuum, 9 steps): 2.2 h on 32 vCPUs (AMD EPYC).", "Together these used 129 vCPU-hours.", "These runs were for 4 cuts of its faces together."]}}